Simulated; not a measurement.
{"formula": "La3Ga3Al2SnO14", "space_group": "P321", "property": "Bader charges", "method": {"name": "r²SCAN, with Bader's analysis of the density", "program": "our DFT code", "known_error": "In our tests on over 100 crystals, our DFT code's and VASP's mean charges of an element differed by 0.01 e in the median, and by about 0.3 e at most, in perchlorates, where our DFT code's match a calculation with all the electrons."}, "notes": ["Sites are numbered by element in the order of the structure's list, and are given only where an element's atoms differ by 0.05 e or more.", "A Bader charge is not an oxidation state: in a salt it's usually smaller, and in an alloy it also counts how the atoms share the space.", "Our own script averages the atoms' charges, and gives any maximum of the density on a bond between two like atoms of a non-metal or metalloid to those atoms.", "The values leave out spin–orbit coupling.", "The remaining notes are on the crystal's structure and ground state.", "The gap in r²SCAN is typically 20 to 30% too narrow, by our tests."], "values": {"mean_charges_e": {"La": 2.24, "Ga": 1.96, "Al": 2.55, "Sn": 2.57, "O": -1.45}, "charges_of_unlike_sites_e": {"O1": -1.57, "O2": -1.34, "O3": -1.51}, "mean_basin_volumes_Å3": {"La": 18.9, "Ga": 8.0, "Al": 3.5, "Sn": 9.7, "O": 14.6}}, "structure": {"cell": {"a": 8.248, "c": 5.129}, "sites": [["La", "3e", 0.4299, 0, 0], ["Ga", "3f", 0.7525, 0, 0.5], ["Al", "2d", "1/3", "2/3", 0.4638], ["Sn", "1a", 0, 0, 0], ["O", "2d", "1/3", "2/3", 0.8024], ["O", "6g", 0.0857, 0.2286, 0.7603], ["O", "6g", 0.1529, 0.6877, 0.3126]], "relaxed_in": "r²SCAN", "starting_structure": "a calculated one from the Materials Project"}, "ground_state": {"method": "r²SCAN", "program": "our DFT code", "energy_above_hull_meV_per_atom": 17, "magnetic_order": "none"}, "run_times": {"this_property": ["Our DFT code, r²SCAN single point with Bader charges (23 atoms, 180 k-points): 42 s on 4 vCPUs (AMD EPYC)."]}}